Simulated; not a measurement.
{"formula": "CuZn4", "space_group": "I4/m", "property": "orbital make-up of the electronic states", "method": {"name": "r²SCAN, with Löwdin's projections of the states", "program": "our DFT code", "known_error": "In our tests on 61 crystals, our DFT code and VASP agreed within 0.05 eV on a centre and 1 point on a share nine times in ten, but another choice of orbitals often changes a share by 10 to 60% of itself, and typically moves a centre by 0.1 eV, or by 0.3 for an early metal's d and 0.7 for a metal's p."}, "notes": ["Our DFT code projects the states on free atoms' orbitals, made orthogonal by Löwdin's method, and our own script averages over energy, so counts and shares are approximate.", "A shell's centre is the mean energy of the middle 80% of its filled states, over all its element's atoms, and its marks are the means around their 10% and 90% points. Its count includes its share of the bonds, so a formally empty shell has one too.", "In our tests against measurement (in arXiv:1505.05245 and arXiv:2007.11150), r²SCAN put the d states of Zn and Cd 1.6 to 3.2 eV too high.", "Energies are from the Fermi level, and states are counted down to −12 eV, or −17 for Zn 3d. A shell may have gaps between its marks, so its centre is a mean and needn't be a level. Weight in a distant band can pull a mark far out, and the centre too.", "Densities of states are of both spins, and are converged to about 5%, except beside narrow peaks and in dips. Those at the Fermi level are averaged over about 0.1 eV, so beside a steep edge they take in its tail."], "caution": "Some of these results are doubtful; see the notes after them.", "values": {"filled_shells": {"Cu 3d": {"electrons_per_atom": 9.8, "centre_eV": -3.72, "lower_mark_eV": -4.7, "upper_mark_eV": -3.0}, "Zn 3d": {"electrons_per_atom": 10.0, "centre_eV": -8.14, "lower_mark_eV": -8.8, "upper_mark_eV": -7.5}}, "states_at_the_fermi_level_per_eV_per_atom": 0.26, "mean_states_per_eV_per_atom_in_ranges_from_the_fermi_level": {"−1.5 to 0 eV": 0.23, "−0.3 to 0 eV": 0.24, "0 to 0.3 eV": 0.28, "0 to 1.5 eV": 0.28}, "shares_at_the_fermi_level_percent": {"Cu 3d": 6, "Zn 3d": 3, "the rest": 91}, "states_at_the_fermi_level_per_eV_per_atom_of_its_element": {"Cu 3d": 0.084, "Zn 3d": 0.008}}, "structure": {"cell": {"a": 5.943, "c": 3.763}, "sites": [["Cu", "2a", 0, 0, 0], ["Zn", "8h", 0.2028, 0.3988, 0]], "relaxed_in": "r²SCAN", "starting_structure": "a calculated one from the Alexandria database"}, "ground_state": {"method": "r²SCAN", "program": "our DFT code", "energy_above_hull_meV_per_atom": 46, "magnetic_order": "none"}, "notes_on_the_results": {"notes": ["Within 1.5 eV of the Fermi level the density of states, per eV and atom and averaged over about 0.1 eV, is highest (0.29) at +0.30 eV. Within 1.5 eV of the Fermi level it is lowest (0.21) at −0.75 eV.", "The rest of the states lies in shells that aren't named, such as most elements' outer s, or in no orbital, as between the atoms. At the Fermi level it is so large that the named shells are a poor description. Most metals' empty p shells aren't projected on, so their neighbours' counts and shares take in part of that weight."]}, "run_times": {"this_property": ["Our DFT code, r²SCAN single point with density of states (5 atoms, 11×11×11 k-mesh, 21×21×21 k-mesh for the density of states): 18 s on 16 vCPUs (AMD EPYC)."]}}